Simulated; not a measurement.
{"formula": "Tm4Zr3O12", "space_group": "P-1", "property": "refractive index and optical absorption", "method": {"name": "r²SCAN by independent particles, moved to HSE06's gap, without excitons, local fields, phonons or spin–orbit coupling", "program": "our DFT code", "known_error": "We have no test with 4f electrons held in the core, and in our tests on 54 other crystals with direct gaps over 1.2 eV, it missed the refractive index measured below the gap by 3% on average."}, "notes": ["The 4f electrons of Tm are held in the core, so every transition from or to them is missing, and the real crystal can absorb light below these onsets.", "Coordinates of k are in the reciprocal axes of the conventional cell.", "The remaining notes are on the crystal's structure and ground state.", "Tm is calculated as trivalent, with its 4f electrons held in the core, so their moment and levels are left out. Its PAW file is pslibrary's, regenerated with an added f projector that was set by agreement with VASP.", "Tm's empty 4f level may really lie below the conduction band, and narrow the gap.", "The gap in r²SCAN is usually too narrow, unless a real 4f level lies inside it."], "caution": "The crystal's structure or ground state is in some doubt; see the notes after the results.", "structure": {"cell": {"a": 6.259, "b": 6.296, "c": 6.446, "alpha": 99.84, "beta": 98.85, "gamma": 99.47}, "sites": [["Tm", "2i", 0.3057, 0.1352, 0.6107], ["Tm", "2i", 0.3889, 0.6989, 0.865], ["Zr", "1a", 0, 0, 0], ["Zr", "2i", 0.1506, 0.6045, 0.3267], ["O", "2i", 0.032, 0.677, 0.8908], ["O", "2i", 0.0796, 0.9192, 0.3106], ["O", "2i", 0.1741, 0.4292, 0.5747], ["O", "2i", 0.3162, 0.0689, 0.9399], ["O", "2i", 0.4162, 0.5819, 0.1783], ["O", "2i", 0.4155, 0.8137, 0.5679]], "relaxed_in": "r²SCAN", "starting_structure": "a calculated one from the Materials Project"}, "values": {"refractive_index_at_long_wavelengths": 1.98, "electronic_permittivity": 3.93, "refractive_index_at_589_nm": 2.01, "refractive_index_at_589_nm_by_polarisation": {"at 43° from c": 1.99, "at 37° from b": 2.02, "at 51° from c": 2.04}, "birefringence_at_long_wavelengths": 0.045, "birefringence_at_589_nm": 0.048, "abbe_number": 45, "onset_of_direct_absorption_at_1_per_μm_eV": 6.03, "onset_above_band_gap_eV": 0.18, "onset_of_direct_absorption_at_10_per_μm_eV": 6.34, "direct_absorption_at_589_nm_per_μm": 0, "efficiency_of_an_ideal_solar_cell_0.5_μm_thick_by_direct_absorption_percent": 0.0}, "ground_state": {"method": "r²SCAN", "program": "our DFT code", "energy_above_hull_meV_per_atom": 0, "magnetic_order_without_4f_moments": "none"}, "notes_on_the_results": {"notes": ["Every transition is moved up by 1.11 eV, which makes the least direct gap 6.03 eV, as in HSE06. The band gap in HSE06 is 5.85 eV, and without phonons nothing is absorbed between the two.", "The transition across r²SCAN's least direct gap, at a point near k = (0.22, −0.05, 0.04), is weak: its Kane energy 2|p|²/m is 0.16 eV, as a mean over polarisations. The first transition at that point whose mean Kane energy is 1 eV or more lies 1.67 eV higher.", "Some polarisation reaches 1 per μm at 6.03 eV, and at 6.13 eV all of them do, a spread of 0.10 eV. The first polarisation lies at 34° from c and the last at 44° from a, 81° apart.", "Up to 13 eV, the mean ε₂, smoothed by 0.1 eV, has a peak of 5.8 at 10.9 eV.", "The onsets share the error of HSE06's gap. In our tests on crystals other than halides to which it gave 4 to 6 eV, HSE06 missed 14 measured band gaps by 0.4 eV on average, nearly always too narrow, and 28 edges of absorption by as much, either way.", "The remaining notes are on the crystal's structure and ground state.", "Learned potentials relaxed some other structures of this formula and put them higher, and DFT didn't calculate them, so one may still be lower."]}, "run_times": {"this_property": ["Our DFT code, HSE06 single point with band energies (19 atoms, 3×3×3 k-mesh, bands at 9 k-points): 4.4 min on 16 vCPUs (Intel Xeon).", "Our DFT code, r²SCAN single point with independent-particle optics (19 atoms, 75 k-points, 165 bands, k·p interpolation between the k-points): 52 s on 16 vCPUs (Intel Xeon).", "Our DFT code, r²SCAN single point with independent-particle optics (19 atoms, 75 k-points, 1 k-point for the optics, 70 empty bands): 13 s on 16 vCPUs (Intel Xeon).", "Together these used 88 vCPU-minutes."]}}